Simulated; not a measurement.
{"formula": "Ba8IrAu2Zn", "space_group": "P2/m", "property": "electric field gradients and quadrupole couplings", "method": {"name": "r²SCAN", "program": "dft", "known_error": "These runs use the DFT code's usual PAW data, as the ground state did."}, "notes": ["The gradients are for atoms at rest. Vzz is the tensor's principal value of largest size. A coupling is the size of eQVzz/h, for the isotope's tabulated quadrupole moment Q (Stone, IAEA, INDC(NDS)-0833, 2021). A site's number counts its element's sites in the structure's order.", "Spin–orbit coupling is left out, which can move the gradients at and beside Ir and Au. In our tests it moved some heavy elements' by next to nothing, and Bi's in Bi₂Se₃ by over half.", "At Ba1, Ba2, Ba3, Ir and Zn, a coarser mesh of k-points may change the gradient by up to a quarter, or by 0.04 × 10²¹ V/m² where it is small.", "The gradients are those of the magnetic state, whose order, uneven filling of the orbitals or slight distortion can give a site a gradient or an asymmetry that the structure's symmetry forbids. Where it makes a site's atoms differ, the largest is given. An NQR line leaves out the hyperfine field of that order, which would split it."], "caution": "Some of these results are doubtful; see the notes after them.", "values": {"sites": {"Ba1": {"Vzz_1e21_V_per_m2": -5.76, "asymmetry": 0.85, "isotope": "137Ba", "quadrupole_coupling_size_MHz": 32.8, "highest_NQR_line_MHz": 18.3}, "Ba2": {"Vzz_1e21_V_per_m2": 6.28, "asymmetry": 0.24, "isotope": "137Ba", "quadrupole_coupling_size_MHz": 35.8, "highest_NQR_line_MHz": 18.1}, "Ba3": {"Vzz_1e21_V_per_m2": 5.5, "asymmetry": 0.85, "isotope": "137Ba", "quadrupole_coupling_size_MHz": 31.4, "highest_NQR_line_MHz": 17.5}, "Ir": {"Vzz_1e21_V_per_m2": -2.67, "asymmetry": 0.78, "isotope": "191Ir", "quadrupole_coupling_size_MHz": 52.6, "highest_NQR_line_MHz": 28.9}, "Au": {"Vzz_1e21_V_per_m2": 3.83, "asymmetry": 0.22, "Vzz_axis": "along b", "isotope": "197Au", "quadrupole_coupling_size_MHz": 50.6, "highest_NQR_line_MHz": 25.5}, "Zn": {"Vzz_1e21_V_per_m2": -1.47, "asymmetry": 0.81, "isotope": "67Zn", "quadrupole_coupling_size_MHz": 4.35, "highest_NQR_line_MHz": 1.19}}}, "structure": {"cell": {"a": 7.663, "b": 9.728, "c": 7.735, "beta": 90.55}, "sites": [["Ba", "2m", 0.2772, 0, 0.7096], ["Ba", "2n", 0.2968, 0.5, 0.6873], ["Ba", "4o", 0.2008, 0.2265, 0.1872], ["Ir", "1a", 0, 0, 0], ["Au", "2l", 0.5, 0.2452, 0.5], ["Zn", "1b", 0, 0.5, 0]], "relaxed_in": "r²SCAN", "starting_structure": "a calculated one from the Alexandria database"}, "ground_state": {"method": "r²SCAN", "program": "dft", "energy_above_hull_meV_per_atom": 34, "magnetic_order": "antiferromagnetic"}, "notes_on_the_results": {"notes": ["The gradient at Au is less sure than the known error says. Those of linear gold(I) were 11 to 38% too small, and those of square-planar gold(III) up to 1.9 mm/s off, most of all where the measured one is near zero.", "The gradient at Ir is less sure than the known error says.", "Where the asymmetry is near 1, Vzz's sign and axis say little.", "The remaining notes are on the crystal's structure and ground state.", "DFT often gives a metal weak moments that the real one lacks, so this one's may not be real."]}, "run_times": {"this_property": ["r²SCAN single point with electric field gradients (24 atoms, 180 k-points, spin-polarised): 11 min on 16 vCPUs (Intel Xeon).", "r²SCAN single point with electric field gradients on a coarser k-mesh as a check (24 atoms, 80 k-points, spin-polarised): 4.6 min on 16 vCPUs (Intel Xeon).", "Together these used 4.2 vCPU-hours."]}}